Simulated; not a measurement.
{"formula": "ZnInGaSe3S", "space_group": "P1", "property": "Seebeck coefficient against doping and temperature", "of": {"carriers": "electrons"}, "method": {"name": "Boltzmann equation at a constant relaxation time, on HSE06's bands with spin–orbit coupling, as our own script fitted them to its levels and r²SCAN's", "program": "The DFT code and BoltzTraP2 26.3.1", "known_error": "In our only tests with gaps over 1 eV in r²SCAN, on three oxides and TiCoSb, whose gaps reach 2.2 eV, it fell short of all 14 measured coefficients, typically by a third."}, "notes": ["BoltzTraP2 interpolated the bands from 542 k-points that symmetry leaves distinct, and misses further points near the edges by about 1 meV.", "Each mass is that of one parabolic band with as many electrons and the same conductivity or Seebeck coefficient.", "The values without an axis are for grains of all orientations side by side. In so low a symmetry the axes are the conductivity's principal ones, which are found anew at each doping and temperature.", "While one sign of carrier conducts, the coefficient depends on how the relaxation time changes with energy, and not on its length. The second set of values has scattering in proportion to the density of states, which in doped crystals missed measurements by more, nearly always falling short, and sometimes had the wrong sign.", "Doping only moves the Fermi level in the static crystal's bands, which is crude at 10²¹ per cm³. Phonon drag and polarons are left out, and whether the crystal can be so doped or so heated isn't calculated.", "The remaining notes are on the crystal's structure and ground state.", "The gap in r²SCAN+rVV10 is typically 20 to 30% too narrow, by our tests."], "caution": "Some of these results are doubtful; see the notes after them.", "structure": {"cell": {"a": 5.647, "b": 5.648, "c": 6.715, "alpha": 65.14, "beta": 65.15, "gamma": 89.31}, "sites": [["Zn", "1a", 0, 0, 0], ["In", "1a", 0.5076, 0.4884, 0.004], ["Ga", "1a", 0.7571, 0.2443, 0.5103], ["Se", "1a", 0.1151, 0.0817, 0.2824], ["Se", "1a", 0.3762, 0.8862, 0.725], ["Se", "1a", 0.6166, 0.6255, 0.2828], ["S", "1a", 0.8935, 0.3619, 0.739]], "relaxed_in": "r²SCAN+rVV10", "starting_structure": "a calculated one from the Open Quantum Materials Database"}, "values": {"net_doping_per_cm3": [1e+18, 1e+19, 1e+20, 1e+21], "seebeck_coefficient_microvolt_per_K": {"300 K": [-281, -112, -30, null], "600 K": [-371, -185, -60, null], "900 K": [-428, -237, -92, null]}, "seebeck_coefficient_with_scattering_by_density_of_states_microvolt_per_K": {"300 K": [-231, -75, -10, null], "600 K": [-317, -135, -21, null], "900 K": [-368, -178, -35, null]}, "seebeck_coefficient_by_axis_microvolt_per_K": {"best conducting": {"300 K": [-281, -112, -30, null], "600 K": [-371, -185, -60, null], "900 K": [-428, -237, -92, null]}, "second": {"300 K": [-281, -112, -30, null], "600 K": [-371, -185, -61, null], "900 K": [-428, -237, -94, null]}, "third": {"300 K": [-280, -111, -30, null], "600 K": [-371, -184, -60, null], "900 K": [-427, -236, -91, null]}}, "conductivity_over_relaxation_time_1e18_per_ohm_m_s": {"300 K": [0.14, 1.4, 11, null], "600 K": [0.14, 1.3, 10, null], "900 K": [0.13, 1.2, 10, null]}, "conductivity_over_relaxation_time_by_axis_1e18_per_ohm_m_s": {"best conducting": {"300 K": [0.16, 1.6, 12, null], "600 K": [0.15, 1.5, 12, null], "900 K": [0.14, 1.4, 11, null]}, "second": {"300 K": [0.16, 1.5, 12, null], "600 K": [0.15, 1.4, 11, null], "900 K": [0.14, 1.3, 11, null]}, "third": {"300 K": [0.11, 1.1, 8.2, null], "600 K": [0.11, 1.0, 8.0, null], "900 K": [0.098, 0.95, 7.7, null]}}, "fermi_level_above_the_conduction_band_bottom_eV": {"300 K": [-0.02, 0.08, 0.35, null], "600 K": [-0.09, 0.05, 0.34, null], "900 K": [-0.19, 0.01, 0.32, null]}, "conductivity_mass_in_electron_masses": {"300 K": [0.19, 0.2, 0.27, null], "600 K": [0.21, 0.22, 0.27, null], "900 K": [0.22, 0.23, 0.28, null]}, "seebeck_mass_in_electron_masses": {"300 K": [0.19, 0.19, 0.21, null], "600 K": [0.19, 0.2, 0.22, null], "900 K": [0.2, 0.2, 0.24, null]}, "highest_power_factor_over_relaxation_time_1e10_W_per_m_K2_s": {"300 K": 1.8, "600 K": 4.8, "900 K": 9.7}, "doping_at_that_power_factor_per_cm3": {"300 K": 7e+18, "600 K": 2e+19, "900 K": 2e+20}, "seebeck_coefficient_at_that_power_factor_microvolt_per_K": {"300 K": -133, "600 K": -137, "900 K": -73}, "with_a_coefficient_of_at_least_100_microvolt_per_K": {"highest_power_factor_over_relaxation_time_1e10_W_per_m_K2_s": {"900 K": 8.7}, "doping_at_that_power_factor_per_cm3": {"900 K": 5e+19}, "seebeck_coefficient_at_that_power_factor_microvolt_per_K": {"900 K": -130}}, "gap_of_these_bands_eV": 2.3}, "ground_state": {"method": "r²SCAN+rVV10", "program": "dft", "energy_above_hull_meV_per_atom": 12, "magnetic_order": "none"}, "notes_on_the_results": {"notes": ["The bands are r²SCAN's, corrected by a fit to HSE06's own levels at 50 k-points. Near the edges the fit misses a point that is left out of it by about 2 meV, on average.", "The bands have a gap of 2.30 eV, against a gap of 1.84 eV in r²SCAN with spin–orbit coupling.", "Within 0.3 eV of their bottom, the conduction bands have minima at Γ (one valley).", "A null Seebeck coefficient at one doping is where the Fermi level would lie over 0.5 eV beyond the gap, which wasn't calculated.", "The highest power factor is sought among the dopings of 10¹⁷ to 10²¹ per cm³ that give the coefficient the carriers' own sign, and leave the Fermi level within 0.5 eV of the gap. At 900 K it is still rising at one of those limits. At 900 K its coefficient is under 100 μV/K in size, so the carriers' own conduction of heat would leave a poor thermoelectric."]}, "run_times": {"this_property": ["r²SCAN single point (7 atoms, 4×4×4 k-mesh): 14 s on 4 vCPUs (AMD EPYC).", "r²SCAN single point (7 atoms, 294 k-points): 14 s on 16 vCPUs (AMD EPYC).", "r²SCAN single point with band energies (7 atoms, 4×4×4 k-mesh, bands at 202 k-points): 14 s on 16 vCPUs (AMD EPYC).", "r²SCAN single point with band energies (7 atoms, 4×4×4 k-mesh, bands at 7 k-points): 14 s on 4 vCPUs (AMD EPYC).", "r²SCAN+SOC single point with band energies, 8 runs (7 atoms, 4×4×4 k-mesh): from 10 s (bands at 11 k-points) to 47 s (bands at 131 k-points) on 16 vCPUs, summing to 3.5 min.", "Gaussian-process model of a hybrid's correction to the bands, 3 runs: 3 to 4 s each on 4 vCPUs (Intel Xeon), summing to 10 s.", "HSE06+SOC single point with band energies, 2 runs (7 atoms, 3×3×3 k-mesh, light settings): 99 s (bands at 16 k-points) and 2.0 min (bands at 20 k-points) on 16 vCPUs (AMD EPYC).", "BoltzTraP2, band interpolation and Boltzmann transport (7 atoms, 10 bands, 542 irreducible k-points): 12 s on 4 vCPUs (Intel Xeon).", "BoltzTraP2, band interpolation and search for valleys (7 atoms, 10 bands, 542 irreducible k-points): 8 s on 4 vCPUs (Intel Xeon).", "Together these used 2.1 vCPU-hours."]}}